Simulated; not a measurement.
{"formula": "Y4MgRuCu2", "space_group": "R-3m", "property": "Mössbauer parameters", "of": {"nucleus": "99Ru"}, "method": {"name": "r²SCAN", "program": "dft", "known_error": "In our tests its isomer shifts missed 11 measured ones by 0.06 mm/s on average, of a range of 1.9."}, "notes": ["The parameters are for atoms at rest. Velocities are for the γ ray of 89.4 keV. The coupling is eQVzz, for the excited level's tabulated quadrupole moment Q of +231 mb (Stone, IAEA, INDC(NDS)-0833, 2021).", "The isomer shift is against Ru metal, from the density at the nucleus by a straight line that is fitted to the measured shifts of 11 sites. Four of those are complex ions, which we calculated in salts of our own choice. We haven't compared this nucleus's calculated couplings with measured ones."], "values": {"sites": {"Ru": {"isomer_shift_mm_per_s": 0.21, "quadrupole_coupling_mm_per_s": 0.36, "Vzz_1e21_V_per_m2": 4.63, "asymmetry": 0, "Vzz_axis": "along c (towards a neighbouring Y)"}}}, "structure": {"cell": {"a": 4.989, "c": 24.557}, "sites": [["Y", "6c", 0, 0, 0.1334], ["Y", "6c", 0, 0, 0.3854], ["Mg", "3a", 0, 0, 0], ["Ru", "3b", 0, 0, 0.5], ["Cu", "6c", 0, 0, 0.2596]], "relaxed_in": "r²SCAN", "starting_structure": "a calculated one from the Alexandria database"}, "ground_state": {"method": "r²SCAN", "program": "dft", "energy_above_hull_meV_per_atom": 61, "magnetic_order": "none"}, "notes_on_the_results": {"notes": ["By Löwdin's projections, Ru's d orbitals hold 7.63 electrons, and dxy + dx²−y² − (dxz + dyz)/2 − dz² is +0.05, with z along the axis of Vzz. These counts move charge from anions to cations, so they compare only between sites with like neighbours, and to about 0.03 electron. A positive imbalance makes Vzz more positive, but uneven p orbitals, which aren't counted, often outweigh it."]}, "run_times": {"this_property": ["r²SCAN single point with electric field gradients, 2 runs (8 atoms): 10 s (1,323 k-points) and 19 s (2,704 k-points) on 16 vCPUs (AMD EPYC).", "r²SCAN single point (8 atoms, 500 k-points): 20 s on 4 vCPUs (AMD EPYC).", "Together these used 9.1 vCPU-minutes."]}}